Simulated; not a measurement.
{"formula": "TiTaZn2", "space_group": "P4/mmm", "property": "electric field gradients and quadrupole couplings", "method": {"name": "r²SCAN", "program": "dft", "known_error": "In our tests on 74 crystals, none a known magnet or with a U, 83 quadrupole couplings lay typically 10% from the measured ones, but small ones can be far off, and in four salts with nearly degenerate d orbitals Fe's Mössbauer splittings were mostly 1.6 to 3 times too large."}, "notes": ["The gradients are for atoms at rest. Vzz is the tensor's principal value of largest size. A coupling is the size of eQVzz/h, for the isotope's tabulated quadrupole moment Q (Stone, IAEA, INDC(NDS)-0833, 2021).", "Spin–orbit coupling is left out, which can move the gradients at and beside Ta. In our tests it moved some heavy elements' by next to nothing, and Bi's in Bi₂Se₃ by over half.", "The gradients are those of the magnetic state, whose order, uneven filling of the orbitals or slight distortion can give a site a gradient or an asymmetry that the structure's symmetry forbids. Where it makes a site's atoms differ, the largest is given. An NQR line leaves out the hyperfine field of that order, which would split it.", "The remaining notes are on the crystal's structure and ground state.", "r²SCAN can give a metal moments that are too large, or that the real one lacks, and can choose the wrong order."], "caution": "Some of these results are doubtful; see the notes after them.", "values": {"sites": {"Ti": {"Vzz_1e21_V_per_m2": 1.82, "asymmetry": 0.0, "isotope": "49Ti", "quadrupole_coupling_size_MHz": 10.8, "highest_NQR_line_MHz": 2.32}, "Ta": {"Vzz_1e21_V_per_m2": 20.1, "asymmetry": 0.0, "isotope": "181Ta", "quadrupole_coupling_size_MHz": 1543, "highest_NQR_line_MHz": 331}, "Zn": {"Vzz_1e21_V_per_m2": -4.65, "asymmetry": 0.0, "Vzz_axis": "along c", "isotope": "67Zn", "quadrupole_coupling_size_MHz": 13.7, "highest_NQR_line_MHz": 4.11}}}, "structure": {"cell": {"a": 2.821, "c": 7.81}, "sites": [["Ti", "1a", 0, 0, 0], ["Ta", "1b", 0, 0, 0.5], ["Zn", "2h", 0.5, 0.5, 0.2467]], "relaxed_in": "r²SCAN", "starting_structure": "a calculated one from the Alexandria database"}, "ground_state": {"method": "r²SCAN", "program": "dft", "energy_above_hull_meV_per_atom": 69, "magnetic_order": "ferromagnetic", "kind_of_order_is_decided_in_this_method": false}, "notes_on_the_results": {"notes": ["At Ti and Ta, a coarser mesh of k-points may change the gradient by up to a quarter, or by 0.04 × 10²¹ V/m² where it is small.", "The remaining notes are on the crystal's structure and ground state.", "The magnetic order is undecided, since the lowest states are too close to rank with confidence."]}, "run_times": {"this_property": ["r²SCAN single point with electric field gradients, 2 runs (4 atoms, spin-polarised): 45 s (6,174 k-points) and 81 s (15,680 k-points) on 16 vCPUs (AMD EPYC)."]}}